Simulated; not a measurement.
{"formula": "Cr5Rh", "space_group": "P4/mmm", "property": "relaxed structure and formation energy", "method": {"name": "r²SCAN", "program": "dft", "known_error": "On magnetic metals in our tests, it missed measured formation enthalpies by 0.08 eV per atom and volumes by 2% on average. Its competing phases and elements may have used any of our builds. Put on one zero, their energies agreed within 0.13 meV per atom in nine of ten, but about one magnetic run in fifty ended in another state."}, "notes": ["A learned potential took the relaxation's first steps, and DFT finished it. No distortion of lower symmetry was looked for, except any that an order of spins or orbitals brings, so the crystal may be unstable against one.", "The hull is built from a list of measured and predicted phases of these elements, in the same method. Most of those were relaxed by a learned potential and then loosely by DFT, which in a few left the potential's cell as it was.", "In our tests the cohesive energies of 22 transition metals missed by 0.4 eV per atom on average, and a compound carries its elements' errors in proportion.", "The states at the Fermi level are averaged over about 0.1 eV.", "A label such as Cr1 counts that element's sites, in the structure's order.", "The formation energy is relative to antiferromagnetic bcc Cr and fcc Rh.", "Our list of phases has no other structure of this formula, so none was compared.", "r²SCAN puts the magnetic metals Cr, Fe and Co too low in energy beside many of their compounds, so one that has been made can seem unstable, most of all where that element is among its competing phases. In our tests, the formation energies of CoSb, Co₂P, Zr₂Co, HfCo₂, FeGe, FeSi and Cr₃Si lay about 0.1 to 0.2 eV per atom above measured ones, but those of Pt's alloys with Cr or Fe (CrPt₃, FePt, FePt₃ and Fe₃Pt) lay about as far below.", "r²SCAN can give a metal moments that are too large, or that the real one lacks, and can choose the wrong order.", "r²SCAN's large moments on Cr made several metals' volumes over 5% too large in our tests."], "structure": {"cell": {"a": 2.967, "c": 9.015}, "sites": [["Cr", "1a", 0, 0, 0], ["Cr", "2g", 0, 0, 0.3234], ["Cr", "2h", 0.5, 0.5, 0.1645], ["Rh", "1d", 0.5, 0.5, 0.5]], "relaxed_in": "r²SCAN", "before_relaxation": {"source": "a calculated one from the Alexandria database", "space_group": "P4/mmm", "cell": {"a": 2.885, "c": 8.913}, "sites": [["Cr", "1a", 0, 0, 0], ["Cr", "2g", 0, 0, 0.3115], ["Cr", "2h", 0.5, 0.5, 0.1613], ["Rh", "1d", 0.5, 0.5, 0.5]]}}, "values": {"formation_energy_eV_per_atom": 0.029, "energy_above_hull_meV_per_atom": 79, "cohesive_energy_eV_per_atom": 3.78, "band_gap_eV": 0.0, "states_at_fermi_level_per_eV_per_atom": 0.69, "unenhanced_sommerfeld_coefficient_mJ_per_K2_per_mol_of_atoms": 1.62, "density_g_per_cm3": 7.59, "volume_Å3_per_atom": 13.23, "magnetic_order": "ferrimagnetic", "kind_of_order_is_decided_in_this_method": true, "net_moment_μB_per_formula_unit": 3.17, "dimensions_of_bonding": 3, "is_polar": false, "nearest_neighbours_Å": {"Cr–Cr": 2.54, "Cr–Rh": 2.63}, "neighbours": {"Cr1": "14 Cr (8 at 2.57, 2 at 2.92 and 4 at 2.97 Å)", "Cr2": "9 Cr (4 at 2.54, 1 at 2.92 and 4 at 2.97 Å) and 4 Rh at 2.63 Å", "Cr3": "13 Cr (4 at 2.54, 4 at 2.57 and 5 at 2.97 Å) and 1 Rh at 3.02 Å", "Rh": "10 Cr (8 at 2.63 and 2 at 3.02 Å) and 4 Rh at 2.97 Å"}, "lowest_mixture_of_other_formulas": [{"formula": "Cr", "share_of_atoms": 0.667}, {"formula": "CrRh", "space_group": "P4/mmm", "share_of_atoms": 0.333, "formation_energy_eV_per_atom": -0.15, "structure_is_by_analogy": true}], "energy_above_that_mixture_meV_per_atom": 79}, "run_times": {"relaxation_and_ground_state": ["The learned potential PET-OMat, first guess at the structure, which DFT may not use (6 atoms): 12 s on 4 vCPUs (Intel Xeon).", "r²SCAN single point (6 atoms, 128 k-points, spin-polarised): 17 s on 4 vCPUs (Intel Xeon 6975P-C).", "r²SCAN single point (12 atoms, 400 k-points, spin-polarised, light settings): 2.9 min on 16 vCPUs (AMD EPYC).", "r²SCAN relaxation (6 atoms, 486 k-points, spin-polarised, 7 steps): 22 s on 4 vCPUs (AMD EPYC).", "r²SCAN relaxation (12 atoms, 243 k-points, spin-polarised, 7 steps): 41 s on 16 vCPUs (AMD EPYC).", "r²SCAN single point, 27 runs: from 5 s (6 atoms, 588 k-points, light settings) to 1.9 min (12 atoms, 400 k-points, spin-polarised, light settings) on 4 vCPUs, summing to 12 min.", "r²SCAN single point, 7 runs (12 atoms, spin-polarised): from 12 s (294 k-points, light settings) to 19 s (400 k-points, light settings) on 16 vCPUs, summing to 1.8 min.", "r²SCAN single point with band energies (6 atoms, 1,152 k-points, bands at 247 k-points, spin-polarised): 28 s on 4 vCPUs (Intel Xeon 6975P-C).", "Together these used 2.3 vCPU-hours."]}}